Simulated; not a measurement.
{"formula": "Zn3ScAlO6", "space_group": "R3m", "property": "orbital make-up of the electronic states", "method": {"name": "r²SCAN, with Löwdin's projections of the states", "program": "our DFT code", "known_error": "In our tests on 61 crystals, our DFT code and VASP agreed within 0.05 eV on a centre and 1 point on a share nine times in ten, but another choice of orbitals often changes a share by 10 to 60% of itself, and typically moves a centre by 0.1 eV, or by 0.3 for an early metal's d and 0.7 for a metal's p."}, "notes": ["Our DFT code projects the states on free atoms' orbitals, made orthogonal by Löwdin's method, and our own script averages over energy, so counts and shares are approximate.", "A shell's centre is the mean energy of the middle 80% of its filled states, over all its element's atoms, and its marks are the means around their 10% and 90% points. Its count includes its share of the bonds, so a formally empty shell has one too.", "What a shell has below the lowest energy that is counted, as in the 2s bands of N, O and F, is left out, so its count can be short.", "In our tests against measurement (in arXiv:1505.05245 and arXiv:2007.11150), r²SCAN put the d states of Zn and Cd 1.6 to 3.2 eV too high.", "Energies are from the valence-band top, and states are counted down to −12 eV, or −17 for Zn 3d. A shell may have gaps between its marks, so its centre is a mean and needn't be a level. Weight in a distant band can pull a mark far out, and the centre too.", "The shares of the highest filled and the lowest empty state are means over any states that are degenerate with them. Those within 0.3 eV can differ, since a flatter band nearby can outweigh that state.", "The d shell of Sc is wide enough to take in part of the neighbours' states, so its weight in the filled states can be too high.", "The remaining notes are on the crystal's structure and ground state.", "The gap in r²SCAN is typically 20 to 30% too narrow, by our tests."], "caution": "Some of these results are doubtful; see the notes after them.", "values": {"filled_shells": {"Zn 3d": {"electrons_per_atom": 9.9, "centre_eV": -4.37, "lower_mark_eV": -5.5, "upper_mark_eV": -2.0}, "Sc 3d": {"electrons_per_atom": 1.2, "centre_eV": -3.07, "lower_mark_eV": -5.0, "upper_mark_eV": -1.6}, "Al 3p": {"electrons_per_atom": 0.7, "centre_eV": -4.77, "lower_mark_eV": -6.6, "upper_mark_eV": -2.2}, "O 2p": {"electrons_per_atom": 5.2, "centre_eV": -2.99, "lower_mark_eV": -5.6, "upper_mark_eV": -0.8}}, "shares_within_0.3_eV_of_the_valence_band_top_percent": {"O 2p": 75, "Zn 3d": 23, "the rest": 2}, "shares_within_0.3_eV_of_the_conduction_band_bottom_percent": {"O 2p": 11, "Al 3p": 1, "the rest": 88}, "shares_of_the_highest_filled_state_percent": {"O 2p": 74, "Zn 3d": 24, "the rest": 1}, "shares_of_the_lowest_empty_state_percent": {"O 2p": 6, "the rest": 94}}, "structure": {"cell": {"a": 3.216, "c": 41.128}, "sites": [["Zn", "3a", 0, 0, 0], ["Zn", "3a", 0, 0, 0.1242], ["Zn", "3a", 0, 0, 0.5213], ["Sc", "3a", 0, 0, 0.2607], ["Al", "3a", 0, 0, 0.3954], ["O", "3a", 0, 0, 0.0621], ["O", "3a", 0, 0, 0.172], ["O", "3a", 0, 0, 0.3495], ["O", "3a", 0, 0, 0.4413], ["O", "3a", 0, 0, 0.5689], ["O", "3a", 0, 0, 0.9525]], "relaxed_in": "r²SCAN", "starting_structure": "a calculated one, made by putting other elements into a structure from the Materials Project or the Crystallography Open Database and relaxing it with the learned potential PET-OMat"}, "ground_state": {"method": "r²SCAN", "program": "our DFT code", "energy_above_hull_meV_per_atom": 38, "magnetic_order": "none"}, "notes_on_the_results": {"notes": ["The rest of the states lies in shells that aren't named, such as most elements' outer s, or in no orbital, as between the atoms. At the conduction-band bottom it is so large that the named shells are a poor description. Most metals' empty p shells aren't projected on, so their neighbours' counts and shares take in part of that weight."]}, "run_times": {"this_property": ["Our DFT code, r²SCAN single point with density of states (11 atoms, 9×9×9 k-mesh, 20×20×20 k-mesh for the density of states): 33 s on 16 vCPUs (AMD EPYC)."]}}